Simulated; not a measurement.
{"material": "amorphous Si₆₂Na₂₀Li₁₈ oxide", "nominal_atomic_percent": {"Li": 7.41, "Na": 8.23, "O": 58.85, "Si": 25.51}, "how_its_cells_were_made": "The learned potential PET-MAD-S 1.6 cooled 6 melts of about 102 atoms (starting temperature 3700 to 4500 K) at 100 to 120 K/ps, with its pressure corrected to DFT's, to 45% of their starting temperature, and then to 300 K in a few ps. VASP, in r²SCAN+rVV10 without spin, then relaxed each glass's atoms and volume at 0 K. Springs kept the hot anions from pairing. So fast a quench leaves more disorder than a real glass has, and the composition may really crystallise or unmix.", "cell": "Number 3 of 6. One cell's values scatter about the glass's.", "atoms_in_the_cell": {"Li": 8, "Na": 8, "O": 60, "Si": 26}, "structure": {"method": "A learned potential's quench, last relaxed in r²SCAN+rVV10 by our DFT code.", "cubic_cell_side_angstrom": 10.987, "positions_angstrom": {"Li": [[9.29, 7.79, 6.5], [10.48, 8.8, 1.2], [4.49, 10.2, 10.23], [5.24, 2.4, 2.29], [10.32, 5.14, 5.71], [6.52, 7.58, 2.16], [6.52, 5.24, 0.54], [4.07, 4.39, 0.28]], "Na": [[1.98, 4.5, 8.68], [7.91, 0.03, 1.16], [1.98, 7.89, 3.24], [4.27, 7.35, 0.58], [2.46, 1.17, 1.79], [2.94, 5.34, 5.76], [1.7, 9.41, 10.88], [5.14, 4.78, 8.57]], "O": [[2.82, 1.65, 5.63], [8.86, 6.4, 5.36], [8.92, 4.17, 3.55], [7.15, 10.76, 4.95], [5.66, 1.37, 9.5], [5.45, 6.0, 1.89], [3.71, 3.24, 1.84], [1.87, 3.62, 4.14], [7.89, 2.34, 10.54], [3.87, 7.28, 7.49], [7.86, 9.05, 6.8], [0.88, 4.98, 10.92], [6.05, 1.35, 1.09], [7.33, 0.41, 7.73], [9.57, 10.8, 3.73], [2.76, 1.3, 8.22], [10.24, 1.7, 8.16], [0.81, 9.58, 4.59], [0.47, 10.78, 6.9], [7.17, 3.68, 5.49], [9.13, 1.33, 5.84], [8.17, 6.54, 2.76], [9.53, 10.15, 8.54], [0.94, 1.12, 3.87], [10.28, 2.86, 0.2], [10.57, 5.66, 2.11], [3.42, 7.52, 4.87], [5.28, 9.1, 6.07], [0.98, 7.58, 0.99], [7.78, 6.84, 10.01], [8.86, 8.97, 0.4], [8.37, 4.56, 1.01], [0.82, 0.14, 9.54], [3.55, 8.62, 9.84], [3.07, 0.36, 10.79], [7.22, 8.3, 4.36], [6.92, 3.0, 7.91], [9.31, 3.77, 6.85], [0.42, 2.69, 5.97], [2.67, 9.41, 6.55], [0.24, 8.19, 6.68], [5.04, 1.41, 6.92], [6.26, 8.41, 0.61], [3.59, 3.66, 7.29], [1.29, 3.21, 1.84], [6.28, 3.8, 3.06], [9.1, 4.58, 9.55], [1.52, 7.27, 8.8], [6.26, 5.95, 4.44], [1.7, 2.62, 10.19], [2.19, 5.6, 2.16], [7.54, 5.48, 7.71], [0.59, 10.22, 2.04], [0.77, 5.57, 6.88], [7.16, 9.31, 9.34], [3.92, 4.8, 3.79], [9.83, 6.81, 8.27], [3.62, 5.93, 9.78], [7.85, 1.82, 3.62], [5.71, 3.77, 10.67]], "Si": [[0.43, 6.88, 7.69], [3.2, 7.3, 9.03], [8.9, 3.56, 10.78], [8.58, 5.98, 8.91], [1.53, 2.25, 4.88], [6.22, 2.25, 10.79], [3.54, 2.1, 7.03], [2.19, 1.1, 9.71], [8.45, 0.64, 4.55], [7.71, 4.03, 6.96], [1.11, 9.48, 6.18], [2.67, 4.09, 2.74], [7.55, 3.37, 3.95], [0.82, 3.38, 0.34], [10.77, 0.17, 8.32], [3.83, 8.28, 6.17], [0.23, 10.68, 3.49], [6.21, 1.53, 8.0], [5.37, 5.2, 3.27], [7.55, 8.4, 10.68], [9.06, 5.24, 2.32], [7.69, 6.73, 4.35], [6.78, 9.3, 5.55], [7.97, 9.99, 8.16], [10.04, 2.33, 6.7], [0.93, 6.03, 1.22]]}}, "density": {"method": "The volume that VASP's r²SCAN+rVV10 gave after the learned potential's quench.", "known_error": "It was 4% from the measured density (root mean square) in 45 oxide glasses and dense films.", "g_per_cm3": 2.42}, "thermal_conductivity": {"method": "Calculated by the harmonic theory of Allen and Feldman, in r²SCAN+rVV10 without spin, by our plane-wave PAW DFT code. That relaxed the cell's atoms again at its volume, to 0.003 eV/Å, and found its force constants by perturbation theory, at 500 eV and Γ. They were interpolated to 4×4×4 wavevectors, with the long-ranged forces of the Born charges. A mode's diffusivity sums its couplings to the others by the heat flux, and we gave that sum's delta function a Gaussian's standard deviation of 1.3 meV, which is four spacings of the lower half of the modes. The modes have Bose–Einstein statistics, and the structure is frozen at every temperature. Anharmonicity, the long free paths of sound waves, any electrons' heat and a film's interfaces are left out.", "known_error": "It usually reads low, and it failed its check on films. For about 55 bulk oxide glasses at room temperature, it gave a median 0.8 of the measured value, and 0.65 to 1.1 for eight in ten. About a quarter of those were measured as diffusivities, which we multiplied by our own heat capacities. For 19 oxide and nitride films the median was 0.8 too, but that range was 0.5 to 1.6, and it predicted the changes between one laboratory's films no better than assuming none. In–Zn and In–Ga–Zn oxides read 0.45 to 0.75, and no oxide of Hf or Zr could be checked. Other temperatures are nearly unchecked, and the cold values can be much lower still, as Si₃N₄'s was at 100 K.", "at_300_k_w_per_m_k": 0.909, "along_x_y_and_z_at_300_k_w_per_m_k": [1.01, 0.865, 0.847], "by_temperature_w_per_m_k": {"100 K": 0.46, "150 K": 0.64, "200 K": 0.761, "250 K": 0.847, "300 K": 0.909, "400 K": 0.993, "500 K": 1.04, "600 K": 1.08}}, "dielectric_response": {"method": "Perturbation theory in r²SCAN+rVV10 by our DFT code, on a shifted 2×2×2 mesh, with the ions' part from the harmonic modes at Γ. One soft mode can dominate that part in a cell.", "known_error": "These weren't themselves checked against measurements. In 356 oxide cells both constants were a median 2% above those of a method in VASP, whose static constant erred by about 25% against measured oxides. That one was 1.6 to 1.8 times too high for five of nine films with much La or Zr, and only 0.4 to 0.6 of the four highest measured constants, those of Nb₂O₅, SrTa₂O₆, LaLuO₃ and a bismuth borate.", "electronic_dielectric_constant": 2.31, "static_dielectric_constant": 5.74, "mean_born_charges_e": {"Li": 1.04, "Na": 1.07, "O": -1.63, "Si": 3.11}}, "run_times": ["r²SCAN+rVV10 relaxation, perturbation theory with a field and Allen–Feldman sums in our DFT code (102 atoms): 408 s on 16 vCPUs (AMD EPYC)."]}